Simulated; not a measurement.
{"formula": "BaSrSnSe4", "space_group": "Ama2", "property": "surface energy and band edges", "of": {"face": "(0 1 0)", "termination": "half a plane of Ba, with Se at 0.66 Å beneath it as cut"}, "method": {"name": "r²SCAN+rVV10 on a slab, with HSE06 for the band edges that are marked so", "program": "dft", "known_error": "In our tests on ten faces, ionisation energies were on average 0.4 eV off in HSE06 and 0.8 in r²SCAN, and up to 1.1 and 1.7 too low (MgO), and seven faces' affinities 0.3 and 0.4 eV off on average, and up to 0.9 and 1.2; the surface energy is untested."}, "notes": ["The cut leaves half of one plane on each side, and a face that ends in a whole plane can have very different values.", "The cut breaks 9.7 Ba–Se (3.19 to 3.51 Å) and 2.4 Sr–Se (3.23 Å) bonds per nm², for the two new faces together.", "The slab is bare and stoichiometric. A learned potential (PET-OMat) chose its cut and starting positions, from which r²SCAN+rVV10 relaxed it, with its middle held. A reconstruction may have been missed.", "The remaining notes are on the crystal's structure and ground state.", "The gap in r²SCAN+rVV10 is typically 20 to 30% too narrow, by our tests.", "With spin–orbit coupling a gap in r²SCAN+rVV10 is usually too narrow, so it needn't be nearer the real one than the gap without."], "structure": {"cell": {"a": 10.942, "b": 10.936, "c": 7.542}, "sites": [["Ba", "4a", 0, 0, 0], ["Sr", "4b", 0.25, 0.1944, 0.4575], ["Sn", "4b", 0.25, 0.2788, 0.9792], ["Se", "4b", 0.25, 0.0758, 0.8113], ["Se", "4b", 0.25, 0.4396, 0.7395], ["Se", "8c", 0.0605, 0.2785, 0.1739]], "relaxed_in": "r²SCAN+rVV10", "starting_structure": "a calculated one, made by putting other elements into a structure from the Materials Project or the Crystallography Open Database and relaxing it with the learned potential PET-OMat", "slab": {"atoms": 42, "thickness_A": 16.4, "surface_cell": {"a": 7.54, "b": 10.94, "gamma": 90.0}}}, "values": {"surface_energy_J_per_m2": 0.49, "ionisation_energy_eV": 4.57, "electron_affinity_eV": 2.18, "ionisation_energy_hse06_eV": 4.85, "electron_affinity_hse06_eV": 1.98, "gap_at_face_eV": 2.39, "tensile_surface_stress_averaged_over_directions_N_per_m": 0.0, "outer_atoms_move_out_from_slab_middle_A": {"Ba": -0.45}}, "ground_state": {"method": "r²SCAN+rVV10", "program": "dft", "energy_above_hull_meV_per_atom": 20, "magnetic_order": "none"}, "notes_on_the_results": {"notes": ["The values leave out spin–orbit coupling, which takes the crystal's gap from 2.39 to 2.27 eV, and can move both band edges."]}, "run_times": {"this_property": ["The learned potential PET-OMat, first guess at the structure, which DFT may not use (14 atoms): 10 s on 4 vCPUs (AMD EPYC).", "The learned potential PET-OMat, screening and relaxations of candidate slabs, 3 runs (at most 128 atoms): from 45 s (1 face) to 9.1 min (13 faces) on 16 vCPUs (AMD EPYC), summing to 11 min.", "r²SCAN+rVV10 relaxation in a fixed cell, 6 runs (6 k-points, cell with vacuum): from 34 s (28 atoms, 6 steps) to 2.0 min (70 atoms, 6 steps) on 16 vCPUs, summing to 6.7 min.", "r²SCAN+rVV10 single point, 7 runs (cell with vacuum): from 17 s (42 atoms, 2 k-points) to 63 s (70 atoms, 6 k-points) on 16 vCPUs (AMD EPYC), summing to 3.4 min.", "r²SCAN+rVV10 single point, 5 runs: from 29 s (14 atoms, 30 k-points) to 47 s (28 atoms, 18 k-points) on 4 vCPUs (AMD EPYC), summing to 3.4 min.", "r²SCAN+rVV10 single point with band energies, 3 runs (6 k-points, cell with vacuum): from 88 s (42 atoms, bands at 17 k-points) to 3.4 min (70 atoms, bands at 14 k-points) on 16 vCPUs (AMD EPYC), summing to 6.9 min.", "r²SCAN+rVV10 single point with band energies, 2 runs (14 atoms, bands at 1 k-point): 15 s (18 k-points) and 21 s (32 k-points) on 4 vCPUs (AMD EPYC).", "HSE06 single point (14 atoms, 32 k-points): 37 s on 16 vCPUs (AMD EPYC).", "HSE06 single point, 3 runs (cell with vacuum): from 71 s (28 atoms, 4 k-points) to 84 s (42 atoms, 2 k-points) on 16 vCPUs (AMD EPYC), summing to 3.9 min.", "Together these used 9.0 vCPU-hours.", "These runs were for 3 cuts of its faces together."]}}